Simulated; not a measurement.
{"formula": "BeS", "space_group": "P6_3mc", "property": "refractive index and optical absorption", "method": {"name": "r²SCAN by independent particles, moved to HSE06's gap, without excitons, local fields, phonons or spin–orbit coupling", "program": "dft", "known_error": "In our tests on 54 crystals with direct gaps over 1.2 eV, it missed the refractive index measured below the gap by 3% on average, while Abbe numbers were about a quarter too high, and absorption near the edge was often only half the measured."}, "notes": ["The remaining notes are on the crystal's structure and ground state.", "The gap in r²SCAN is typically 20 to 30% too narrow, by our tests."], "structure": {"cell": {"a": 3.442, "c": 39.384}, "sites": [["Be", "2a", 0, 0, 0], ["Be", "2a", 0, 0, 0.2141], ["Be", "2b", "1/3", "2/3", 0.0714], ["Be", "2b", "1/3", "2/3", 0.2855], ["Be", "2b", "1/3", "2/3", 0.4286], ["Be", "2b", "1/3", "2/3", 0.6427], ["Be", "2b", "1/3", "2/3", 0.857], ["S", "2a", 0, 0, 0.0535], ["S", "2a", 0, 0, 0.2676], ["S", "2b", "1/3", "2/3", 0.1249], ["S", "2b", "1/3", "2/3", 0.339], ["S", "2b", "1/3", "2/3", 0.4822], ["S", "2b", "1/3", "2/3", 0.6963], ["S", "2b", "1/3", "2/3", 0.9107]], "relaxed_in": "r²SCAN", "starting_structure": "a guess, made by putting other elements into another crystal's structure, and relaxing or resizing it with learned potentials"}, "values": {"refractive_index_at_long_wavelengths": 2.22, "electronic_permittivity": 4.93, "refractive_index_at_589_nm": 2.28, "refractive_index_at_589_nm_by_polarisation": {"across c": 2.27, "along c": 2.28}, "birefringence_at_long_wavelengths": 0.004, "birefringence_at_589_nm": 0.004, "abbe_number": 33, "onset_of_direct_absorption_at_1_per_μm_eV": 5.92, "onset_above_band_gap_eV": 1.72, "onset_of_direct_absorption_at_10_per_μm_eV": 6.71, "direct_absorption_at_589_nm_per_μm": 0, "efficiency_of_an_ideal_solar_cell_0.5_μm_thick_by_direct_absorption_percent": 0.0}, "ground_state": {"method": "r²SCAN", "program": "dft", "energy_above_hull_meV_per_atom": 0, "magnetic_order": "none"}, "notes_on_the_results": {"notes": ["Every transition is moved up by 0.56 eV, which makes the least direct gap 5.32 eV, as in HSE06. The band gap in HSE06 is 4.20 eV, and without phonons nothing is absorbed between the two.", "The transition across r²SCAN's least direct gap, at M, is forbidden or nearly so: its Kane energy 2|p|²/m is under 0.01 eV. The first transition at that point whose mean Kane energy is 1 eV or more lies 1.59 eV higher.", "Direct absorption that is under 1 per μm, but can still matter in a thick piece, begins at the least direct gap of 5.32 eV.", "Some polarisation reaches 1 per μm at 5.84 eV, and at 6.25 eV all of them do, a spread of 0.40 eV. By axis, it is first reached at 6.25 eV across c and 5.84 eV along c.", "Up to 12 eV, the mean ε₂, smoothed, has a peak of 20 at 8.0 eV.", "The onsets share the error of HSE06's gap. In our tests on crystals other than halides to which it gave 4 to 6 eV, HSE06 missed 14 measured band gaps by 0.4 eV on average, nearly always too narrow, and 28 edges of absorption by as much, either way."]}, "run_times": {"this_property": ["HSE06 single point (28 atoms, 36 k-points): 31 s on 16 vCPUs (AMD EPYC).", "r²SCAN single point with independent-particle optics, 2 runs (28 atoms, 64 k-points): 18 s (1 k-point for the optics, 54 empty bands) and 6.8 min (86 empty bands) on 4 vCPUs (AMD EPYC).", "Together these used 37 vCPU-minutes."]}}